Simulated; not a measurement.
{"formula": "Sr4Bi2S", "space_group": "I4/mmm", "property": "refractive index and optical absorption", "method": {"name": "r²SCAN with spin–orbit coupling, by independent particles, with the shift that would give HSE06's gap without the coupling, and without excitons, local fields or phonons", "program": "dft", "known_error": "In our tests it missed 15 measured gaps of compounds of Tl, Pb or Bi by 0.4 eV on average, mostly too low, and eight refractive indices were 4% too high."}, "notes": ["Each transition is smeared by 0.1 eV, which limits how well an onset is placed.", "The remaining notes are on the crystal's structure and ground state.", "The ground state's two gaps alone don't show whether spin–orbit coupling has inverted the bands.", "Without spin–orbit coupling, the gap in r²SCAN+rVV10 of a compound of Pb, Bi or Po can be far wider than the real one, as it is in PbTe and Bi₂Te₃.", "With spin–orbit coupling a gap in r²SCAN+rVV10 is usually too narrow, unless the bands are inverted, so it needn't be nearer the real one than the gap without."], "values": {"refractive_index_at_long_wavelengths": 3.19, "electronic_permittivity": 10.2, "refractive_index_at_589_nm": 3.32, "refractive_index_at_589_nm_by_polarisation": {"across c": 3.33, "along c": 3.32}, "birefringence_at_long_wavelengths": 0.216, "birefringence_at_589_nm": 0.003, "abbe_number": null, "onset_of_direct_absorption_at_1_per_μm_eV": 0.74, "onset_above_band_gap_eV": 0.26, "onset_of_direct_absorption_at_10_per_μm_eV": 1.41, "direct_absorption_at_589_nm_per_μm": 23, "efficiency_of_an_ideal_solar_cell_0.5_μm_thick_by_direct_absorption_percent": 12.2}, "structure": {"cell": {"a": 5.476, "c": 17.468}, "sites": [["Sr", "4c", 0, 0.5, 0], ["Sr", "4e", 0, 0, 0.1757], ["Bi", "4e", 0, 0, 0.3661], ["S", "2a", 0, 0, 0]], "relaxed_in": "r²SCAN+rVV10", "starting_structure": "a calculated one from the Open Quantum Materials Database"}, "ground_state": {"method": "r²SCAN+rVV10", "program": "dft", "energy_above_hull_meV_per_atom": 77, "magnetic_order": "none"}, "notes_on_the_results": {"notes": ["Every transition is moved down by 0.01 eV, which without the coupling would make the least direct gap 0.88 eV, as in HSE06. The coupling narrows r²SCAN's least direct gap by 0.40 eV, to 0.49 eV, which the shift makes 0.48 eV. It narrows r²SCAN's band gap by 0.40 eV, and the same change turns the 0.88 eV in HSE06 into 0.48 eV.", "Some polarisation reaches 1 per μm at 0.61 eV, and at 0.75 eV all of them do, a spread of 0.14 eV. By axis, it is first reached at 0.75 eV across c and 0.61 eV along c.", "Up to 7 eV, the mean ε₂, smoothed by 0.1 eV, has peaks of 11 at 2.6 eV, 11 at 3.1 eV and 4.1 at 5.9 eV.", "Light of 589 nm lies above the direct gap, so the index there is the real part of a complex one, which we haven't tested and which can change fast with the wavelength. The mean index doesn't rise from 656 nm to 486, where it is 3.38 and 3.30, so it has no Abbe number.", "Sunlight (AM1.5G) offers 66.8 mA/cm² above the band gap of 0.48 eV, of which a film 500 nm thick on a mirror, with no reflection at its front, absorbs 59.7. With only the radiative loss of a perfect absorber with that gap, a film's efficiency would be 12.2%.", "Without the coupling, by the same functional and shift, absorption would reach 1 per μm at 1.12 eV, which is 0.24 eV above its band gap of 0.88 eV; the spread between polarisations would be 0.21 eV; at 589 nm the absorption would be 21 per μm and the index 3.56; a film's efficiency would be 24.5%."]}, "run_times": {"this_property": ["r²SCAN single point, 2 runs (7 atoms): 6 s (36 k-points) and 7 s (147 k-points) on 4 vCPUs (AMD EPYC).", "r²SCAN single point with band energies, 2 runs (7 atoms, 100 k-points): 5 s (bands at 3 k-points) and 15 s (bands at 54 k-points) on 4 vCPUs (AMD EPYC).", "HSE06 single point with band energies (7 atoms, 75 k-points, bands at 1 k-point): 15 s on 16 vCPUs (AMD EPYC).", "r²SCAN+SOC single point with band energies (7 atoms, 75 k-points, with a search for the band edges over many further k-points): 9 s on 16 vCPUs (AMD EPYC).", "r²SCAN+SOC ground state and band symmetries (7 atoms, 6×6×6 k-mesh): 30 s on 16 vCPUs (AMD EPYC).", "r²SCAN+SOC single point with independent-particle optics (7 atoms, 147 k-points, 9,408-point k-mesh for the optics, 206 bands): 10 min on 16 vCPUs (AMD EPYC).", "r²SCAN single point with independent-particle optics (7 atoms, 147 k-points, 9,408-point k-mesh for the optics, 103 bands): 61 s on 16 vCPUs (AMD EPYC).", "r²SCAN single point with independent-particle optics (7 atoms, 147 k-points, 103 bands, k·p interpolation between the k-points): 37 s on 4 vCPUs (AMD EPYC).", "Together these used 3.3 vCPU-hours."]}}